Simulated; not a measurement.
{"formula": "CoMnSc2O6", "space_group": "P2_1/c", "property": "electronic permittivity and Born charges", "method": {"name": "HSE06 perturbation theory, with the ions held, on the structure from r²SCAN+U (U = 2.3 eV on Co and 1.7 eV on Mn), in its magnetic order", "program": "dft", "known_error": "In our tests of HSE06 on 15 magnetic insulators, beside four in which it gave no value or didn't finish, the electronic permittivity was typically 6% from the measured one, and no crystal's mean error was much over 10%, except in two compounds of Eu, whose values were 20 and 51% too high."}, "notes": ["The indices and the reflectance, at normal incidence, hold well below the gap and above the vibrations, and the polarisability is by Clausius and Mossotti's relation. A single permittivity is a mean over directions, and the single index and the reflectance follow from the mean electronic permittivity. The principal indices are listed lowest first, and the birefringence is their spread.", "Tensors have x along a and y in the plane of a and b, and a Born tensor is that of the atom at its site's listed position, with a row for each direction of the field. An element's sites are numbered in the structure's order.", "The structure's stability wasn't tested in HSE06.", "The remaining notes are on the crystal's structure and ground state.", "In our tests on oxides, the gap in r²SCAN with a U missed measured ones by 0.5 eV on average, and was about as often too wide as too narrow.", "r²SCAN+U can choose the wrong magnetic order, or give one to a crystal that really has none."], "values": {"electronic_permittivity": 5.61, "refractive_index": 2.37, "principal_refractive_indices": [2.315, 2.376, 2.412], "birefringence": 0.097, "reflectance_below_the_gap": 0.165, "electronic_polarisability_Å3_per_formula_unit": 14.5, "electronic_permittivity_tensor": [[5.61, 0, 0.09], [0, 5.82, 0], [0.09, 0, 5.39]], "born_charges_e": [{"site": "Co", "mean": 2.34, "tensor": [[2.22, 0.2, -0.1], [-0.01, 2.54, -0.1], [0.23, 0.03, 2.25]]}, {"site": "Mn", "mean": 4.21, "tensor": [[4.26, 0.39, 0.5], [-0.02, 4.22, -0.11], [-0.01, 0.01, 4.16]]}, {"site": "Sc", "mean": 3.96, "tensor": [[4.09, 0.15, 0.28], [0.27, 4.23, -0.01], [-0.17, 0.48, 3.56]]}, {"site": "O1", "mean": -2.39, "tensor": [[-2.8, 0.42, -0.36], [0.59, -2.45, 0.2], [-0.27, -0.08, -1.94]]}, {"site": "O2", "mean": -2.43, "tensor": [[-2.13, -0.58, -0.47], [-0.35, -3.21, -0.82], [-0.22, -0.62, -1.95]]}, {"site": "O3", "mean": -2.41, "tensor": [[-2.41, 0.41, 0.35], [0.51, -1.96, 0.35], [0.55, 0.33, -2.88]]}]}, "structure": {"cell": {"a": 5.009, "b": 5.35, "c": 8.937, "beta": 123.25}, "sites": [["Co", "2a", 0, 0, 0], ["Mn", "2d", 0.5, 0, 0.5], ["Sc", "4e", 0.2153, 0.0736, 0.7444], ["O", "4e", 0.1329, 0.1839, 0.436], ["O", "4e", 0.2432, 0.7052, 0.419], ["O", "4e", 0.4074, 0.0647, 0.2647]], "relaxed_in": "r²SCAN+U (U = 2.3 eV on Co and 1.7 eV on Mn)", "starting_structure": "a guess, made by putting other elements into a known structure and scaling its cell"}, "ground_state": {"method": "r²SCAN+U", "program": "dft", "energy_above_hull_meV_per_atom": 33, "magnetic_order": "ferromagnetic"}, "run_times": {"this_property": ["HSE06 single point (20 atoms, 24 k-points, spin-polarised): 5.5 min on 16 vCPUs (Intel Xeon).", "HSE06 DFPT permittivity and Born charges with their ground state (20 atoms, 24 k-points, further k-points of its own for the field's response, spin-polarised): 20 min on 16 vCPUs (Intel Xeon).", "Together these used 6.7 vCPU-hours."]}}